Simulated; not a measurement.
{"series": "The ions of M(CO)4(CNMe), in the gas", "what_changes": "the central atom, M", "about": "These values are gathered from the members' own records, and the series may have further members that aren't given here. A pair of members is compared in the methods that have both. The methods disagree on it if two put it in opposite orders, each by more than any stated margin, and it's otherwise too close to tell if one is within that margin. Signs are counted likewise. A percentage is null where the mean size is within the margin. Agreement between methods doesn't show that they're right.", "quantities": [{"quantity": "the vertical ionisation energy, in eV", "methods_and_checks": ["Single points in PySCF, in a triple-zeta basis with diffuse functions (quadruple zeta for CCSD(T)), on ωB97X-D3(BJ) structures, with a shared spin–orbit shift and, unless the value is vertical, zero-point energy. A member may never have been made. The check that follows covers only the members that are marked as within it. On 24 measured vertical ionisation energies of transition metals' compounds (d⁰ and d¹⁰ halides and oxides, metallocenes and two carbonyls), ωB97M-V is off by a mean of 0.22 eV (2.3%), which passes the limit of 5% that was set beforehand, as do its trends."], "members": [{"member": "Cr(CO)4(CNMe)", "note": "It's within the check. The double hybrid lies 0.61 eV outside the other functionals' range for this value. Either side may be wrong, as where one determinant describes a species badly.", "ωB97M-V": 7.04, "PBE0-D3(BJ)": 7.31, "r²SCAN-D4": 7.54, "B2GP-PLYP-D3(BJ)": 8.15}, {"member": "Mo(CO)4(CNMe)", "note": "It's within the check.", "ωB97M-V": 7.32, "PBE0-D3(BJ)": 7.62, "r²SCAN-D4": 7.72, "B2GP-PLYP-D3(BJ)": 7.71}, {"member": "W(CO)4(CNMe)", "note": "ωB97M-V lies 0.32 eV outside the other functionals' range for this value, so the main value is unsure. In smaller compounds of transition metals where it did so, CCSD(T) usually lay towards the others.", "ωB97M-V": 7.23, "PBE0-D3(BJ)": 7.55, "r²SCAN-D4": 7.64, "B2GP-PLYP-D3(BJ)": 7.59}, {"member": "Fe(CO)4(CNMe)", "note": "The double hybrid lies 1.14 eV outside the other functionals' range for this value. Either side may be wrong, as where one determinant describes a species badly.", "ωB97M-V": 7.37, "PBE0-D3(BJ)": 7.59, "r²SCAN-D4": 7.85, "B2GP-PLYP-D3(BJ)": 9.0}, {"member": "Ru(CO)4(CNMe)", "ωB97M-V": 7.65, "PBE0-D3(BJ)": 7.79, "r²SCAN-D4": 7.86, "B2GP-PLYP-D3(BJ)": 8.01}], "agreement": {"margin": 0.05, "all methods": {"on_each_member's_sign": {"agree": 5, "disagree": 0}, "on_each_pair's_order": {"agree": 4, "disagree": 4, "too_close_to_tell": 2}}, "PBE0-D3(BJ) against ωB97M-V": {"on_each_member's_sign": {"agree": 5, "disagree": 0}, "on_each_pair's_order": {"agree": 8, "disagree": 0, "too_close_to_tell": 2}, "mean_difference": 0.25, "mean_absolute_difference_as_percent_of_the_mean_size": 3.4, "mean_absolute_difference_in_changes_between_members_as_percent_of_their_mean_size": 32.4}, "r²SCAN-D4 against ωB97M-V": {"on_each_member's_sign": {"agree": 5, "disagree": 0}, "on_each_pair's_order": {"agree": 8, "disagree": 0, "too_close_to_tell": 2}, "mean_difference": 0.4, "mean_absolute_difference_as_percent_of_the_mean_size": 5.5, "mean_absolute_difference_in_changes_between_members_as_percent_of_their_mean_size": 48.5}, "B2GP-PLYP-D3(BJ) against ωB97M-V": {"on_each_member's_sign": {"agree": 5, "disagree": 0}, "on_each_pair's_order": {"agree": 5, "disagree": 4, "too_close_to_tell": 1}, "mean_difference": 0.77, "mean_absolute_difference_as_percent_of_the_mean_size": 10.5, "mean_absolute_difference_in_changes_between_members_as_percent_of_their_mean_size": 241.9}}}, {"quantity": "the adiabatic ionisation energy, in eV", "methods_and_checks": ["Single points in PySCF, in a triple-zeta basis with diffuse functions (quadruple zeta for CCSD(T)), on ωB97X-D3(BJ) structures, with a shared spin–orbit shift and, unless the value is vertical, zero-point energy. A member may never have been made. Each ion has the lowest form that any start reached. Other isomers weren't searched for, and may lie lower. The check that follows covers only the members that are marked as within it. On 23 measured adiabatic ionisation energies of transition metals' compounds (small oxides, carbonyls, Cp compounds and three monofluorides), ωB97M-V is off by a mean of 0.22 eV (2.9%), which passes the limit of 5% that was set beforehand, as do its trends."], "members": [{"member": "Cr(CO)4(CNMe)", "note": "The methods disagree on the spin of Cr(CO)4(CNMe)⁺: the doublet is lower in r²SCAN-D4 and B2GP-PLYP-D3(BJ), by up to 0.39 eV. The relaxed Cr(CO)4(CNMe)⁺ is taken as the quartet in every method. ωB97M-V lies 0.52 eV outside the other functionals' range for this value, so the main value is unsure. In smaller compounds of transition metals where it did so, CCSD(T) usually lay towards the others. Its own record has more doubts.", "ωB97M-V": 6.51, "PBE0-D3(BJ)": 7.03, "r²SCAN-D4": 7.59, "B2GP-PLYP-D3(BJ)": 8.43}, {"member": "Mo(CO)4(CNMe)", "note": "ωB97M-V lies 0.42 eV outside the other functionals' range for this value, so the main value is unsure. In smaller compounds of transition metals where it did so, CCSD(T) usually lay towards the others.", "ωB97M-V": 7.02, "PBE0-D3(BJ)": 7.44, "r²SCAN-D4": 7.6, "B2GP-PLYP-D3(BJ)": 7.56}, {"member": "W(CO)4(CNMe)", "note": "ωB97M-V lies 0.42 eV outside the other functionals' range for this value, so the main value is unsure. In smaller compounds of transition metals where it did so, CCSD(T) usually lay towards the others.", "ωB97M-V": 7.04, "PBE0-D3(BJ)": 7.45, "r²SCAN-D4": 7.61, "B2GP-PLYP-D3(BJ)": 7.51}, {"member": "Fe(CO)4(CNMe)", "note": "ωB97M-V lies 0.36 eV outside the other functionals' range for this value, so the main value is unsure. In smaller compounds of transition metals where it did so, CCSD(T) usually lay towards the others. The double hybrid lies 1.25 eV outside the other functionals' range for this value. Either side may be wrong, as where one determinant describes a species badly.", "ωB97M-V": 6.5, "PBE0-D3(BJ)": 6.86, "r²SCAN-D4": 7.31, "B2GP-PLYP-D3(BJ)": 8.55}, {"member": "Ru(CO)4(CNMe)", "ωB97M-V": 6.64, "PBE0-D3(BJ)": 6.85, "r²SCAN-D4": 7.0, "B2GP-PLYP-D3(BJ)": 7.09}], "agreement": {"margin": 0.05, "all methods": {"on_each_member's_sign": {"agree": 5, "disagree": 0}, "on_each_pair's_order": {"agree": 2, "disagree": 7, "too_close_to_tell": 1}}, "PBE0-D3(BJ) against ωB97M-V": {"on_each_member's_sign": {"agree": 5, "disagree": 0}, "on_each_pair's_order": {"agree": 6, "disagree": 1, "too_close_to_tell": 3}, "mean_difference": 0.384, "mean_absolute_difference_as_percent_of_the_mean_size": 5.7, "mean_absolute_difference_in_changes_between_members_as_percent_of_their_mean_size": 42.8}, "r²SCAN-D4 against ωB97M-V": {"on_each_member's_sign": {"agree": 5, "disagree": 0}, "on_each_pair's_order": {"agree": 4, "disagree": 2, "too_close_to_tell": 4}, "mean_difference": 0.68, "mean_absolute_difference_as_percent_of_the_mean_size": 10.1, "mean_absolute_difference_in_changes_between_members_as_percent_of_their_mean_size": 105.7}, "B2GP-PLYP-D3(BJ) against ωB97M-V": {"on_each_member's_sign": {"agree": 5, "disagree": 0}, "on_each_pair's_order": {"agree": 2, "disagree": 6, "too_close_to_tell": 2}, "mean_difference": 1.09, "mean_absolute_difference_as_percent_of_the_mean_size": 16.1, "mean_absolute_difference_in_changes_between_members_as_percent_of_their_mean_size": 292.5}}}, {"quantity": "the adiabatic electron affinity, in eV", "methods_and_checks": ["Single points in PySCF, in a triple-zeta basis with diffuse functions (quadruple zeta for CCSD(T)), on ωB97X-D3(BJ) structures, with a shared spin–orbit shift and, unless the value is vertical, zero-point energy. A member may never have been made. Each ion has the lowest form that any start reached. Other isomers weren't searched for, and may lie lower. The check that follows covers only the members that are marked as within it. On 36 measured adiabatic electron affinities of transition metals' compounds (mostly oxides and carbonyls, with only two halides), ωB97M-V is off by a mean of 0.20 eV (9.8%), which passes the limit of 12% that was set beforehand, as do its trends."], "members": [{"member": "Cr(CO)4(CNMe)", "note": "In the reference determinant of B2GP-PLYP-D3(BJ), Cr(CO)4(CNMe)⁻ is a mixture of spins (⟨S²⟩ is 1.19, against 0.75 for a pure doublet), which makes B2GP-PLYP-D3(BJ) less sure.", "ωB97M-V": 1.35, "PBE0-D3(BJ)": 1.68, "r²SCAN-D4": 1.92, "B2GP-PLYP-D3(BJ)": 0.98}, {"member": "Mo(CO)4(CNMe)", "ωB97M-V": 1.27, "PBE0-D3(BJ)": 1.51, "r²SCAN-D4": 1.68, "B2GP-PLYP-D3(BJ)": 1.46}, {"member": "W(CO)4(CNMe)", "ωB97M-V": 1.59, "PBE0-D3(BJ)": 1.78, "r²SCAN-D4": 1.94, "B2GP-PLYP-D3(BJ)": 1.67}, {"member": "Fe(CO)4(CNMe)", "note": "Fe(CO)4(CNMe)⁻ has 1 stretched or broken Fe–C bond (6.45 Å). Without the long bond, its pieces are C4FeO4 (Hirshfeld charge -0.95) and C2H3N (Hirshfeld charge -0.05). So this value isn't comparable with an intact ion's. The double hybrid lies 1.90 eV outside the other functionals' range for this value. Either side may be wrong, as where one determinant describes a species badly. In the reference determinant of B2GP-PLYP-D3(BJ), Fe(CO)4(CNMe)⁻ is a mixture of spins (⟨S²⟩ is 1.76, against 0.75 for a pure doublet), which makes B2GP-PLYP-D3(BJ) less sure.", "ωB97M-V": 0.77, "PBE0-D3(BJ)": 0.82, "r²SCAN-D4": 0.96, "B2GP-PLYP-D3(BJ)": -1.12}, {"member": "Ru(CO)4(CNMe)", "note": "Ru(CO)4(CNMe)⁻ has 1 stretched or broken Ru–C bond (6.49 Å). Without the long bond, its pieces are C4O4Ru (Hirshfeld charge -0.94) and C2H3N (Hirshfeld charge -0.06). So this value isn't comparable with an intact ion's.", "ωB97M-V": 0.54, "PBE0-D3(BJ)": 0.64, "r²SCAN-D4": 0.81, "B2GP-PLYP-D3(BJ)": 0.66}], "agreement": {"margin": 0.05, "all methods": {"on_each_member's_sign": {"agree": 4, "disagree": 1}, "on_each_pair's_order": {"agree": 7, "disagree": 2, "too_close_to_tell": 1}}, "PBE0-D3(BJ) against ωB97M-V": {"on_each_member's_sign": {"agree": 5, "disagree": 0}, "on_each_pair's_order": {"agree": 10, "disagree": 0}, "mean_difference": 0.182, "mean_absolute_difference_as_percent_of_the_mean_size": 16.5, "mean_absolute_difference_in_changes_between_members_as_percent_of_their_mean_size": 26.1}, "r²SCAN-D4 against ωB97M-V": {"on_each_member's_sign": {"agree": 5, "disagree": 0}, "on_each_pair's_order": {"agree": 9, "disagree": 0, "too_close_to_tell": 1}, "mean_difference": 0.358, "mean_absolute_difference_as_percent_of_the_mean_size": 32.4, "mean_absolute_difference_in_changes_between_members_as_percent_of_their_mean_size": 33.6}, "B2GP-PLYP-D3(BJ) against ωB97M-V": {"on_each_member's_sign": {"agree": 4, "disagree": 1}, "on_each_pair's_order": {"agree": 8, "disagree": 2}, "mean_difference": -0.374, "mean_absolute_difference_as_percent_of_the_mean_size": 48.0, "mean_absolute_difference_in_changes_between_members_as_percent_of_their_mean_size": 173.5}}}, {"quantity": "the peak of the total cross section for ionisation by electrons, in Å²", "methods_and_checks": ["The binary-encounter-Bethe (BEB) model, on PySCF's Hartree–Fock orbitals with its threshold moved to DFT's ionisation energy, or on G₀W₀'s levels from ωB97X-D3(BJ). Both have core potentials beyond Ne. On 1 measured peak cross section of a transition metal's compound, BEB on Hartree–Fock's levels is off by 0.30 Å² (2.0%), but that is too few to judge."], "members": [{"member": "Cr(CO)4(CNMe)", "BEB on Hartree–Fock's levels": 20.6, "BEB on G₀W₀'s levels": 24.0}, {"member": "Mo(CO)4(CNMe)", "BEB on Hartree–Fock's levels": 22.4, "BEB on G₀W₀'s levels": 26.0}, {"member": "W(CO)4(CNMe)", "BEB on Hartree–Fock's levels": 22.7, "BEB on G₀W₀'s levels": 26.2}, {"member": "Fe(CO)4(CNMe)", "BEB on Hartree–Fock's levels": 19.1, "BEB on G₀W₀'s levels": 22.8}, {"member": "Ru(CO)4(CNMe)", "BEB on Hartree–Fock's levels": 21.4, "BEB on G₀W₀'s levels": 25.1}], "agreement": {"BEB on G₀W₀'s levels against BEB on Hartree–Fock's levels": {"on_each_member's_sign": {"agree": 5, "disagree": 0}, "on_each_pair's_order": {"agree": 10, "disagree": 0}, "mean_difference": 3.58, "mean_absolute_difference_as_percent_of_the_mean_size": 16.9, "mean_absolute_difference_in_changes_between_members_as_percent_of_their_mean_size": 8.9}}}, {"quantity": "the mean static electronic polarisability, in Å³", "methods_and_checks": ["ωB97M-V without its VV10 term, in PySCF, with all electrons in x2c-TZVPPall and diffuse functions. The polarisability is the electronic part alone, from the dipole in small static fields. The check that follows covers only the members that are marked as within it. On 16 measured polarisabilities (of hydrides, halides, three metallocenes and OsO4), ωB97M-V is off by a mean of 0.31 Å³ (3.6%), which passes the limit of 6% that was set beforehand, as do its trends."], "members": [{"member": "Cr(CO)4(CNMe)", "ωB97M-V": 20.4}, {"member": "Mo(CO)4(CNMe)", "ωB97M-V": 22.5}, {"member": "W(CO)4(CNMe)", "ωB97M-V": 23.5}, {"member": "Fe(CO)4(CNMe)", "ωB97M-V": 18.5}, {"member": "Ru(CO)4(CNMe)", "ωB97M-V": 20.0}]}]}